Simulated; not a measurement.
{"formula": "Ba2GeTe2Se2", "space_group": "P2_1/m", "property": "point defect", "of": {"defect": "N on Te's site", "site": ["Te", "2e", 0.6144, 0.25, 0.9112]}, "method": {"name": "HSE06 supercell at one k-point, with the atoms held where r²SCAN+rVV10 left them after a search in PBEsol, and corrected for its size", "program": "VASP 6.6.1, with our DFT code for the band gap and the permittivities, and pydefect 0.10.1 for the correction"}, "notes": ["Only the nearest neighbours are listed, so longer bonds may be left out.", "The remaining notes are on the crystal's structure and ground state.", "Without spin–orbit coupling, a narrow gap in r²SCAN+rVV10 of a compound of Sb, Te, Hg or Tl can be too wide as well as too narrow.", "With spin–orbit coupling a gap in r²SCAN+rVV10 is usually too narrow, so it needn't be nearer the real one than the gap without."], "caution": "Some of these results are doubtful; see the notes after them.", "structure": {"cell": {"a": 7.429, "b": 7.211, "c": 9.296, "beta": 108.36}, "sites": [["Ba", "2e", 0.219, 0.25, 0.0546], ["Ba", "2e", 0.2292, 0.25, 0.5568], ["Ge", "2e", 0.7856, 0.25, 0.1989], ["Te", "2e", 0.6062, 0.25, 0.3955], ["Te", "2e", 0.6144, 0.25, 0.9112], ["Se", "4f", 0.0039, 0.0041, 0.7458]], "relaxed_in": "r²SCAN+rVV10", "starting_structure": "a calculated one from the Materials Project"}, "values": {"host_band_gap_eV": 1.55, "stable_charges": [1, -1], "transition_levels": [{"charges": "+1/-1", "above_valence_band_eV": 0.91, "below_conduction_band_eV": 0.64}]}, "ground_state": {"method": "r²SCAN+rVV10", "program": "our DFT code", "energy_above_hull_meV_per_atom": 0, "magnetic_order": "none"}, "notes_on_the_results": {"notes": ["Charges from +1 to −1 were calculated, in a supercell of 56 atoms whose images lie 12.3 Å apart. There, at one mean-value k-point, away from Γ, VASP relaxed ten defect structures with PBEsol, and then, with r²SCAN+rVV10, the best at each charge that the defect held. A relaxation stops, often at its first step in the second functional, once it is predicted to gain under 4 meV more in the first or 8 meV in the second, and that gain is counted. One that runs out of steps may have up to 50 meV left. The size correction (after Kumagai and Oba) uses a static permittivity of 11.3 to 14.1 by axis. Of two sites it is on the one that is lowest at a charge of −1, by 0.01 eV in PBEsol. Its other charges were started only there, and on another site its levels may differ.", "VASP then ran HSE06 on four of the defect's structures and on the perfect cell, with the atoms held. Those are the states that were stable in r²SCAN or might become so, and the hybrid hasn't tested any other charge. The valence-band top is the perfect cell's highest level, moved by r²SCAN's step from its k-point to the true top, and the gap of 1.6 eV is HSE06's by our DFT code. These values leave out spin–orbit coupling, which narrows the ground state's gap by 0.11 eV.", "As the Fermi level rises through the gap, the defect's charge goes from +1 to −1. (+1/−1) lies 0.91 eV above the valence-band top and 0.64 eV below the conduction-band bottom. It takes more than one electron at once (negative U), and there the charge 0 lies 0.33 eV higher.", "Counting from the valence-band top, the study from r²SCAN+rVV10's energies, in the same gap, has (+1/−1) at 0.74 eV.", "At a charge of −1, it has 1 Ge at 1.78 Å and 2 Ba at 2.56 to 2.71 Å, where Te had 1 Ge at 2.57 Å and 2 Ba at 3.59 to 3.62 Å, and lies 0.8 Å off the site, and one Ba atom has moved 1.2 Å towards the defect's site. At a charge of +1, it has 1 Ge at 1.87 Å, 1 Te at 2.09 Å and 1 Ba at 2.83 Å, where Te had 1 Ge at 2.57 Å and 2 Ba at 3.59 to 3.62 Å (of which 1 Ba is now 4.32 Å away), and lies 1.7 Å off the site, and one Te atom has moved 0.8 Å towards the defect's site.", "At a charge of 0, HSE06 leaves a force of 0.7 eV/Å, net of any in the perfect cell, on an atom of a localised state that misses being stable by 0.33 eV, so that state might gain up to some tenths of an eV by relaxing."], "on_the_method": {"known_error": "Only two deep acceptors' levels were checked, which were 0.06 and 0.13 eV deeper than measured."}}, "run_times": {"this_property": ["Our DFT code, r²SCAN single point (14 atoms, 24 k-points): 16 s on 4 vCPUs (AMD EPYC).", "Our DFT code, r²SCAN single point (14 atoms, 90 k-points): 15 s on 16 vCPUs (AMD EPYC).", "Our DFT code, r²SCAN single point with band energies (14 atoms, 24 k-points, bands at 75 k-points): 16 s on 16 vCPUs (AMD EPYC).", "Our DFT code, r²SCAN single point with band energies (14 atoms, 24 k-points, bands at 22 k-points): 26 s on 4 vCPUs (AMD EPYC).", "Our DFT code, HSE06 single point with band energies (14 atoms, 36 k-points, bands at 3 k-points): 3.2 min on 32 vCPUs (AMD EPYC).", "Our DFT code, r²SCAN single point with band energies (14 atoms, 40 k-points, bands at 4 k-points): 19 s on 4 vCPUs (AMD EPYC).", "Our DFT code, r²SCAN DFPT Γ-point phonons, permittivity and Born charges with their ground state (14 atoms, 60 k-points, further k-points of its own for the field's response): 3.7 min on 16 vCPUs (AMD EPYC).", "pydefect, finite-size charge corrections, 14 runs: 2 to 3 s each on 4 vCPUs, summing to 31 s.", "Its runs, timed or not, include those on the perfect crystal, and the semilocal search for the defect's structures."]}}